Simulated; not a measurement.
{"formula": "RhAu2Zn3", "space_group": "P4/mmm", "property": "surface energy and work function", "of": {"face": "(0 0 1)", "termination": "half a plane of Zn, with Au at 1.73 Å, Zn at 3.44 Å and Rh at 4.88 Å beneath it as cut"}, "method": {"name": "r²SCAN on a slab", "program": "dft", "known_error": "In our r²SCAN tests, work functions were 0.2 eV too low on average and up to 0.7 (37 faces of 16 crystals), and five elements' mean surface energies within 21% of measurement; compounds' are untested."}, "notes": ["The surface stress is rough: in our test on one face of a metal, it went from 0.8 to 1.9 N/m with the mesh and the thickness.", "The cut leaves half of one plane on each side, and a face that ends in a whole plane can have very different values.", "The cut breaks 43.9 Au–Zn (2.75 Å) and 11.0 Zn–Zn (3.02 Å) bonds per nm², for the two new faces together.", "The slab is bare and stoichiometric. A learned potential (PET-OMat) chose its cut and starting positions, from which r²SCAN relaxed it. A reconstruction may have been missed, and no other thickness was tried.", "The values leave out spin–orbit coupling."], "structure": {"cell": {"a": 3.019, "c": 9.761}, "sites": [["Rh", "1a", 0, 0, 0], ["Au", "2g", 0, 0, 0.323], ["Zn", "1d", 0.5, 0.5, 0.5], ["Zn", "2h", 0.5, 0.5, 0.1478]], "relaxed_in": "r²SCAN", "starting_structure": "a calculated one from the Alexandria database", "slab": {"atoms": 24, "thickness_A": 19.5, "surface_cell": {"a": 3.02, "b": 6.04, "gamma": 90.0}}}, "values": {"surface_energy_J_per_m2": 1.15, "work_function_eV": 3.91, "tensile_surface_stress_averaged_over_directions_N_per_m": 0.0, "outer_atoms_move_out_from_slab_middle_A": {"Zn": -0.39}}, "ground_state": {"method": "r²SCAN", "program": "dft", "energy_above_hull_meV_per_atom": 27, "magnetic_order": "none"}, "notes_on_the_results": {"notes": ["Another cut of this face gives 0.99 J/m², as the mean of its two sides."]}, "run_times": {"this_property": ["The learned potential PET-OMat, first guess at the structure, which DFT may not use (6 atoms): 10 s on 4 vCPUs (AMD EPYC).", "The learned potential PET-OMat, screening and relaxations of candidate slabs, 3 runs (at most 112 atoms): from 48 s (1 face) to 3.2 min (14 faces) on 16 vCPUs (Intel Xeon), summing to 5.2 min.", "r²SCAN relaxation in a fixed cell, 5 runs (cell with vacuum): from 16 s (12 atoms, 144 k-points, 3 steps) to 2.8 min (30 atoms, 48 k-points, 10 steps) on 16 vCPUs (Intel Xeon), summing to 6.8 min.", "r²SCAN single point, 4 runs: from 18 s (6 atoms, 2,268 k-points) to 66 s (6 atoms, 2,484 k-points) on 4 vCPUs (Intel Xeon), summing to 3.3 min.", "r²SCAN single point, 6 runs: from 18 s (12 atoms, 1,134 k-points) to 2.1 min (60 atoms, 54 k-points, cell with vacuum) on 16 vCPUs (Intel Xeon), summing to 6.2 min.", "Together these used 5.1 vCPU-hours.", "These runs were for 5 cuts of its faces together."]}}